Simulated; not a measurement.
{"formula": "Ba2AgZn4Ga3", "space_group": "P-4m2", "property": "vacancy", "of": {"defect": "Ag vacancy", "charge": 0}, "method": {"name": "r²SCAN supercell, relaxed in a fixed cell", "program": "dft", "known_error": "In 25 pure metals the vacancy's energy was 0.3 eV from the measured one on average and up to 1.1 eV off; no alloy or metallic compound was checked, and of magnetic compounds only two oxides, whose O vacancies were 0.3 and 0.9 eV too high."}, "notes": ["It is in a supercell of 50 atoms that repeats every 10.2 Å.", "In the compound the chemical potential of Ag is at most its element's, and wherever it is lower, the vacancy costs less by as much."], "values": {"formation_energy_with_its_atom_put_in_its_element_eV": 0.55, "the_same_with_no_atom_moved_eV": 0.64, "element_as": "fcc Ag (space group Fm-3m)", "change_of_net_moment_muB": 0.0}, "structure": {"cell": {"a": 4.582, "c": 10.577}, "sites": [["Ba", "2g", 0, 0.5, 0.2527], ["Ag", "1a", 0, 0, 0], ["Zn", "1c", 0.5, 0.5, 0.5], ["Zn", "1d", 0, 0, 0.5], ["Zn", "2g", 0, 0.5, 0.8751], ["Ga", "1b", 0.5, 0.5, 0], ["Ga", "2g", 0, 0.5, 0.6257]], "relaxed_in": "r²SCAN", "starting_structure": "a calculated one from the Alexandria database"}, "ground_state": {"method": "r²SCAN", "program": "dft", "energy_above_hull_meV_per_atom": 41, "magnetic_order": "none"}, "notes_on_the_results": {"notes": ["Relaxing moves the nearest atoms: 4 Zn by 0.06 Å inwards.", "A learned potential (PET-OMat) gave DFT its first guess, and found no other low minimum by pushing the atoms around this vacancy."]}, "run_times": {"this_property": ["The learned potential PET-OMat, relaxations of a supercell with a vacancy (49 atoms, 1 defect position): 27 s on 16 vCPUs (AMD EPYC).", "r²SCAN relaxation in a fixed cell, 2 runs (18 k-points, 4 steps): 54 s (49 atoms) and 69 s (50 atoms) on 16 vCPUs (AMD EPYC).", "r²SCAN single point, 4 runs (49 atoms): from 33 s (18 k-points) to 4.5 min (144 k-points) on 16 vCPUs, summing to 7.3 min.", "r²SCAN single point, 2 runs (10 atoms): 22 s (90 k-points) and 2.3 min (720 k-points) on 4 vCPUs (AMD EPYC).", "Together these used 2.8 vCPU-hours.", "Its runs, timed or not, include those on the perfect crystal, but not any shared ones behind its element's energy."]}}